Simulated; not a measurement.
{"formula": "PbFeBr5", "space_group": "C2/c", "property": "orbital make-up of the electronic states", "method": {"name": "r²SCAN+U+rVV10 (U = 2.5 eV on Fe), with Löwdin's projections of the states", "program": "our DFT code", "known_error": "In our tests on eleven compounds of Cr to Ni, VASP's U, which acts on other orbitals than our DFT code's, gave the d states 1 to 9 points more of the valence edge, in one made the lowest empty state another band's, and moved the d states' centre up by up to 0.4 eV and the anion's p down by up to 0.6 in the five where those were compared, while another choice of orbitals often changes a share by 10 to 60% of itself."}, "notes": ["Our DFT code projects the states on free atoms' orbitals, made orthogonal by Löwdin's method, and our own script averages over energy, so counts and shares are approximate.", "A shell's centre is the mean energy of the middle 80% of its filled states, over all its element's atoms, and its marks are the means around their 10% and 90% points. Its count includes its share of the bonds, so a formally empty shell has one too.", "Energies are from the valence-band top, and states are counted down to −12 eV, or −17 for Pb 6s, Pb 6p and Br 4p. A shell may have gaps between its marks, so its centre is a mean and needn't be a level. Weight in a distant band can pull a mark far out, and the centre too.", "The U lowers the filled states of the shell that it acts on and raises the empty ones, so these figures depend on its size.", "The shares of the highest filled and the lowest empty state are means over any states that are degenerate with them. Those within 0.3 eV can differ, since a flatter band nearby can outweigh that state.", "The rest of the states lies in shells that aren't named, such as most elements' outer s, or in no orbital, as between the atoms. Most metals' empty p shells aren't projected on, so their neighbours' counts and shares take in part of that weight.", "These states are calculated without spin–orbit coupling, which would split Br 4p and Pb 6p.", "The remaining notes are on the crystal's structure and ground state.", "In our tests on five chlorides and bromides, the gap in r²SCAN with a U was up to 1.5 eV too narrow.", "r²SCAN+U+rVV10 can choose the wrong magnetic order, or give one to a crystal that really has none."], "structure": {"cell": {"a": 10.915, "b": 9.904, "c": 10.965, "beta": 119.25}, "sites": [["Pb", "4a", 0, 0, 0], ["Fe", "4e", 0, 0.4233, 0.25], ["Br", "4e", 0, 0.9048, 0.25], ["Br", "8f", 0.0348, 0.2995, 0.4483], ["Br", "8f", 0.1915, 0.4275, 0.8245]], "relaxed_in": "r²SCAN+U+rVV10 (U = 2.5 eV on Fe)", "starting_structure": "a calculated one from the Alexandria database"}, "values": {"filled_shells": {"Pb 6s": {"electrons_per_atom": 2.0, "centre_eV": -6.84, "lower_mark_eV": -8.5, "upper_mark_eV": -1.1}, "Pb 6p": {"electrons_per_atom": 1.4, "centre_eV": null, "lower_mark_eV": null, "upper_mark_eV": -1.6}, "Fe 3d": {"electrons_per_atom": 5.9, "centre_eV": -6.35, "lower_mark_eV": -7.1, "upper_mark_eV": -2.3}, "Br 4p": {"electrons_per_atom": 5.4, "centre_eV": -2.15, "lower_mark_eV": -4.0, "upper_mark_eV": -0.9}}, "shares_within_0.3_eV_of_the_valence_band_top_percent": {"Br 4p": 78, "Pb 6s": 18, "Fe 3d": 2, "Pb 6p": 1, "the rest": 1}, "shares_within_0.3_eV_of_the_conduction_band_bottom_percent": {"Fe 3d": 76, "Br 4p": 19, "Pb 6p": 2, "the rest": 2}, "shares_of_the_highest_filled_state_percent": {"Br 4p": 78, "Pb 6s": 19, "Fe 3d": 2, "the rest": 1}, "shares_of_the_lowest_empty_state_percent": {"Fe 3d": 73, "Br 4p": 19, "Pb 6p": 4, "the rest": 4}}, "ground_state": {"method": "r²SCAN+U+rVV10", "program": "our DFT code", "energy_above_hull_meV_per_atom": 104, "magnetic_order": "antiferromagnetic"}, "notes_on_the_results": {"notes": ["Part of Pb 6p lies far down, among the s bands, which pull its lower mark down to −14.3 eV, and can pull its centre too, which comes out at −4.32 eV, so neither is given as a value."]}, "run_times": {"this_property": ["Our DFT code, r²SCAN+U+rVV10 single point with density of states (14 atoms, 4×4×4 k-mesh, 8×8×8 k-mesh for the density of states, spin-polarised): 3.7 min on 16 vCPUs (Intel Xeon)."]}}